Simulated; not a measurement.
{"series": "the O 1s line of O that is bonded to three W and one Hf at an interface, from that of the amorphous HfO₂ there, by the stack", "what_changes": "the stack, and the atom's own place and strain", "about": "These values are gathered from the members' own records, and the series may have further members that aren't given here. A pair of members is compared in the methods that have both. The methods disagree on it if two put it in opposite orders, each by more than any stated margin, and it's otherwise too close to tell if one is within that margin. Signs are counted likewise. A percentage is null where the mean size is within the margin. Agreement between methods doesn't show that they're right.", "quantities": [{"quantity": "its shift, in eV", "methods_and_checks": ["XPS binding energies by ΔSCF in VASP 6.6.1, with plane waves to 420 eV and PAW potentials, in the meta-GGA r²SCAN, the meta-GGA LAK and the GGA PBEsol, each self-consistent. A binding energy is the total energy with one core electron taken from one atom, less the ground state's, with the atoms held. The valence electrons relax about the hole. The hole is spherical and has no spin, and the other core electrons are frozen, so there are no multiplets, spin–orbit splittings, satellites or widths. The structures were relaxed beforehand in our DFT code's r²SCAN. The runs have the one k-point (¼, ¼, 0), 0.2 eV of Gaussian smearing and no spin. The electron goes to the Fermi level, so the cell stays neutral. The hole's periodic images are removed by this study's own model of a Gaussian charge between grounded plates, with the oxide's calculated optical permittivity. The metal's electrons screen the hole, partly on its own atom, whose gain is counted in the bands within about 1 eV of the Fermi level. Holes are made only in the metal and within about 5.5 Å of it, since in so small a cell a further one and its images can pull the oxide's conduction band down to the Fermi level. Each binding energy is calculated as a difference from the same line in a gas, and put on an absolute scale by the measured O 1s at 539.9 eV in H₂O (as given in Huang, J. Chem. Theory Comput., 20, 7990, 2024). A shift uses no measured value. Against measurements, this study's HSE06 values (r²SCAN's at metals) were off on average by 0.32 eV (28.4%) in 55 shifts of atoms at interfaces or defects (with the right sign in 50 of the 51 of 0.3 eV or more), 0.33 eV (12.1%) in 16 shifts between layers (with the right sign in 16 of the 16 of 0.3 eV or more) and 0.42 eV (42% of a typical shift of 1 eV) in 38 lines counted from another element's or from a metal's Fermi level. Our marks are 25% with nine right signs in ten for each of the first two groups, and 0.5 eV for the third. By those, the first misses. Without GeO₂'s values, whose miss led us to change Ge's PAW file, the first group was 0.29 eV (26.6%) off, and the first misses. 49 more measured values have no calculated one. A measured peak's assignment to a bonding is itself often inferred, and some were measured on another shell, as Ga's and Ge's 3d. Of the shifts in the first two groups, O's 12 were 0.50 eV (32.1%) off. As a test of the frozen core, HSE06's shifts between gas molecules were set against all-electron ΔSCF in PySCF: O 1s was, on average over 15 shifts, 0.02 eV (1%) off. Each value is one atom's, in one small model, and atoms of one bonding differ by a few tenths of an eV in a glass. The core is frozen but for the hole."], "members": [{"member": "O82 in a stack of amorphous HfO₂ between W(110) electrodes, 1.2 Å outside the electrode's outer plane at interface 1", "note": "In r²SCAN this glass's bands lie about 0.3 eV lower in its middle than near its faces, which a charged defect feels. At a gate the oxide's mean line has the screening of up to three holes, which the metal screens unevenly, so it's uncertain by a few tenths of an eV.", "r²SCAN": 0.93, "LAK": 0.89, "PBEsol": 1.0}, {"member": "O85 in a stack of amorphous HfO₂ between W(110) electrodes with 6.2 more O per nm², 1.4 Å outside the electrode's outer plane at interface 2", "note": "At a gate the oxide's mean line has the screening of up to three holes, which the metal screens unevenly, so it's uncertain by a few tenths of an eV.", "r²SCAN": 0.02, "LAK": -0.05, "PBEsol": 0.17}], "agreement": {"margin": 0.1, "all methods": {"on_each_member's_sign": {"agree": 1, "disagree": 0, "too_close_to_tell": 1}, "on_each_pair's_order": {"agree": 1, "disagree": 0}}, "LAK against r²SCAN": {"on_each_member's_sign": {"agree": 1, "disagree": 0, "too_close_to_tell": 1}, "on_each_pair's_order": {"agree": 1, "disagree": 0}, "mean_difference": -0.055, "mean_absolute_difference_as_percent_of_the_mean_size": 11.6, "mean_absolute_difference_in_changes_between_members_as_percent_of_their_mean_size": 3.3}, "PBEsol against r²SCAN": {"on_each_member's_sign": {"agree": 1, "disagree": 0, "too_close_to_tell": 1}, "on_each_pair's_order": {"agree": 1, "disagree": 0}, "mean_difference": 0.11, "mean_absolute_difference_as_percent_of_the_mean_size": 23.2, "mean_absolute_difference_in_changes_between_members_as_percent_of_their_mean_size": 8.8}}}]}